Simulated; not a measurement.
{"material": "Pm-3m ScPt₃(111) on P6₃/mmc TaS₂(0001)", "family": "joints between two conductors", "design": {"substrate": "TaS2", "film": "ScPt3", "fit": 1}, "method": "One abrupt interface between two stoichiometric slabs in vacuum, at 0 K, with the film strained to the substrate. Indices are on the axes of each space group's standard setting. Each crystal was relaxed beforehand in r²SCAN+rVV10 in VASP. The learned potential PET-MAD ranked its faces and endings, and with D3 chose the arrangement, and but for magnetic metals and some other magnets set the film's thinning and inner displacements and each slab's far face, which DFT holds as they are. r²SCAN+rVV10 in our DFT code (PAW, 480 eV, dipole correction) relaxed up to 6 Å on each side of the interface, and the same atoms of each slab alone, for up to three pairs of endings. The values are those of the pair with the highest work of separation less the cost of its two cuts, which is the potential's less what the bare slabs gain in DFT.", "check_against_measurements": {"summary": "The works were compared with published values for 30 pairs. The 6 pairs of solid elements, whose values rest on estimated surface energies, were 0.27 J/m² off (root mean square), but the 24 of a metal on a carbide, nitride or boride, mostly measured as liquid drops and then raised by 28% (the median by which the solid metals' calculated surface energies exceed their liquids' measured surface tensions), were 1.3 J/m² too high on average, and their differences hardly beat predicting none (1.15 against 1.26 J/m²). The work functions of 41 faces, nearly all of elements, were 0.31 eV off, and 0.11 eV too low on average. Works between other compounds, and the distance, are unchecked. About a fifth of the library was added after this comparison: most of its magnets, ordered alloys and semimetals, every crystal of over 24 atoms, and those with Pr, Nd or a noble gas.", "properties": {"work of separation": {"bar": "missed, with an error in a change of 1.18 J/m², against a bar of 0.45 and 1.44 for predicting no change", "least_change_taken_as_resolved": "1.45 J/m²"}, "contact potential": {"bar": "missed, with an error in a change of 0.41 eV, against a bar of 0.30 and 0.82 for predicting no change", "least_change_taken_as_resolved": "0.45 eV"}}}, "warnings": ["Nothing tests how far the two crystals would react in time, or whether this interface could be grown. Other faces, endings or oxygen contents can give very different values."], "substrate": {"formula": "TaS2", "space_group": "P6_3/mmc", "lattice_lengths_A": [3.322, 3.322, 12.152], "face": "(0001)", "cells_in_the_ending": 1, "outer_planes_before_relaxing": "S, Ta at 1.6 Å", "on_the_relaxed_bare_face": "each element's outermost atom lies at a depth of 0.0 Å for S and 1.6 Å for Ta", "bare_work_function_eV": 6.12}, "film": {"formula": "ScPt3", "space_group": "Pm-3m", "lattice_lengths_A": [3.973, 3.973, 3.973], "face": "(111)", "cells_in_the_ending": 1, "outer_planes_before_relaxing": "ScPt₃, ScPt₃ at 2.3 Å", "on_the_relaxed_bare_face": "each element's outermost atom lies at a depth of 0.0 Å for Sc and 0.0 Å for Pt", "note": "The lattice lengths are the unstrained crystal's, and the bare levels the strained film's.", "bare_work_function_eV": 4.83}, "fit": "1 cell of ScPt₃(111) on 3 of TaS₂(0001), with [1-10] along [1-100], in 28.7 Å² and 42 atoms; the film is strained by +2.4% and +2.4% in the plane and −1.6% along its normal", "values": {"work_of_separation_J_per_m2": 2.21, "shortest_distance_across_A": 2.37, "contact_potential_eV": -1.29}, "standard_errors": {}, "definitions": {"work_of_separation_J_per_m2": "The energy to part the interface into two relaxed slabs, with the film still strained.", "shortest_distance_across_A": "The shortest distance between an atom of the substrate and one of the film.", "contact_potential_eV": "The film's work function less the substrate's, on the bare faces that join."}, "search": ["the learned potential PET-MAD, with D3's dispersion, relaxed 32 placings, and has a work of separation of 2.30 J/m² for this one", "TaS₂ ends, before relaxing and in one cell of its face, in S, Ta at 1.6 Å", "ScPt₃ ends, before relaxing and in one cell of its face, in ScPt₃, ScPt₃ at 2.3 Å"], "other_endings": [], "bonding": "shortest distance across 2.37 Å (Pt–S, the film's atom first); contacts within 1.17 times their covalent radii and 0.7 Å of both atoms' shortest: Pt–S 10.5 per nm² at 2.37–2.38 Å, Sc–S 10.5 per nm² at 2.84–2.85 Å", "structure": {"cell_A": [[0.0, 5.754, 0.0], [-4.983, -2.877, 0.0], [0.0, 0.0, 35.84]], "symbols": "S Ta S S Ta S S Ta S S Ta S S Ta S S Ta S Sc Pt Pt Pt Sc Pt Pt Pt Sc Pt Pt Pt Sc Pt Pt Pt Sc Pt Pt Pt Sc Pt Pt Pt", "substrate_atoms": 18, "positions_from_the_learned_potential_A": [[-3.33, 1.92, 6.64], [-3.32, 0.01, 8.2], [-3.32, 1.93, 9.75], [-1.67, 1.0, 12.69], [-3.32, 0.01, 14.21], [-1.65, 0.91, 15.79], [-0.01, 1.92, 6.64], [-0.0, 0.01, 8.2], [-0.0, 1.93, 9.75], [-3.3, 3.84, 12.7], [-0.0, 0.01, 14.19], [-3.39, -1.89, 15.79], [-1.67, -0.95, 6.64], [-1.66, 2.88, 8.2], [-1.66, -0.95, 9.75], [-0.02, 3.83, 12.69], [-1.66, 2.89, 14.28], [-4.94, 1.02, 15.79], [-3.33, 0.02, 29.2], [-0.81, 1.41, 29.18], [-0.81, 4.37, 29.18], [-3.37, 2.89, 29.18], [-0.0, 0.01, 26.98], [-2.49, -1.42, 26.95], [-2.49, 1.45, 26.95], [-4.98, 0.01, 26.95], [-1.66, 2.89, 24.71], [-4.15, 1.45, 24.71], [-4.15, -1.43, 24.71], [-1.66, 0.01, 24.71], [-3.32, 0.01, 22.46], [-0.83, 1.45, 22.46], [-0.83, 4.33, 22.46], [-3.32, 2.89, 22.46], [-4.98, -2.87, 20.23], [-2.43, 4.34, 20.21], [-2.53, 1.49, 20.21], [-0.02, 2.84, 20.21], [-1.66, 2.89, 17.83], [-4.19, 1.39, 18.03], [-4.08, -1.43, 18.03], [-1.69, 0.07, 18.03]], "relaxed_positions_A": [[-3.33, 1.92, 6.64], [-3.32, 0.01, 8.2], [-3.32, 1.93, 9.75], [-1.67, 0.99, 12.7], [-3.33, 0.01, 14.21], [-1.64, 0.9, 15.79], [-0.01, 1.92, 6.64], [-0.0, 0.01, 8.2], [-0.0, 1.93, 9.75], [-3.3, 3.84, 12.7], [-0.0, 0.01, 14.18], [-3.39, -1.9, 15.79], [-1.67, -0.95, 6.64], [-1.66, 2.88, 8.2], [-1.66, -0.95, 9.75], [-0.03, 3.82, 12.69], [-1.67, 2.88, 14.28], [-4.94, 1.01, 15.8], [-3.33, 0.01, 29.2], [-0.81, 1.41, 29.18], [-0.81, 4.36, 29.18], [-3.37, 2.89, 29.18], [-0.0, 0.01, 26.98], [-2.49, -1.43, 26.95], [-2.49, 1.44, 26.95], [-4.98, 0.01, 26.95], [-1.66, 2.88, 24.71], [-4.15, 1.44, 24.71], [-4.15, -1.43, 24.71], [-1.66, 0.01, 24.71], [-3.32, 0.01, 22.46], [-0.83, 1.44, 22.46], [-0.83, 4.32, 22.46], [-3.32, 2.88, 22.46], [-4.98, -2.87, 20.22], [-2.43, 4.33, 20.2], [-2.53, 1.49, 20.21], [-0.01, 2.82, 20.21], [-1.65, 2.88, 17.84], [-4.2, 1.39, 18.03], [-4.06, -1.45, 18.03], [-1.68, 0.09, 18.03]], "largest_force_eV_per_A": 0.024}, "run_times": ["structure search with the learned potential PET-MAD and D3 (42 atoms): 80 s on 16 vCPUs (Intel Xeon).", "r²SCAN+rVV10 relaxation of a slab in our DFT code, 3 runs (18 to 42 atoms): 21 to 87 s each on 16 vCPUs (Intel Xeon).", "r²SCAN+rVV10 single point of a slab in our DFT code, 3 runs (18 to 42 atoms): 27 to 70 s each on 16 vCPUs (Intel Xeon)."]}